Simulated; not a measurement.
{"formula": "TiRuZn", "space_group": "I4mm", "property": "electric field gradients and quadrupole couplings", "method": {"name": "r²SCAN", "program": "dft", "known_error": "In our tests on 74 crystals, 83 quadrupole couplings of various elements lay typically 10% from the measured ones, and within 25% four times in five, though small ones can be far off."}, "notes": ["The gradients are for atoms at rest. Vzz is the tensor's principal value of largest size. A coupling is the size of eQVzz/h, for the isotope's tabulated quadrupole moment Q (Stone, IAEA, INDC(NDS)-0833, 2021).", "The remaining notes are on the crystal's structure and ground state.", "In an intermetallic compound, boride, carbide or silicide of a transition metal, the gap in r²SCAN can be too wide as well as too narrow."], "structure": {"cell": {"a": 3.178, "c": 8.524}, "sites": [["Ti", "2a", 0, 0, 0], ["Ru", "2a", 0, 0, 0.351], ["Zn", "2a", 0, 0, 0.6798]], "relaxed_in": "r²SCAN", "starting_structure": "a calculated one from the Alexandria database"}, "values": {"sites": {"Ti": {"Vzz_1e21_V_per_m2": 0.82, "asymmetry": 0.0, "isotope": "49Ti", "quadrupole_coupling_size_MHz": 4.87, "highest_NQR_line_MHz": 1.04}, "Ru": {"Vzz_1e21_V_per_m2": -14.1, "asymmetry": 0.0, "isotope": "101Ru", "quadrupole_coupling_size_MHz": 157, "highest_NQR_line_MHz": 47.2}, "Zn": {"Vzz_1e21_V_per_m2": -3.62, "asymmetry": 0.0, "Vzz_axis": "along c (along its bonds to Ru and Ti)", "isotope": "67Zn", "quadrupole_coupling_size_MHz": 10.7, "highest_NQR_line_MHz": 3.21}}}, "ground_state": {"method": "r²SCAN", "program": "dft", "energy_above_hull_meV_per_atom": 68, "magnetic_order": "none"}, "run_times": {"this_property": ["r²SCAN single point with electric field gradients (3 atoms, 864 k-points): 7 s on 4 vCPUs (AMD EPYC)."]}}